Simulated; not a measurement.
{"formula": "TiNb3Mn4", "space_group": "P4/mmm", "property": "orbital make-up of the electronic states", "method": {"name": "r²SCAN, with Löwdin's projections of the states", "program": "our DFT code", "known_error": "In our tests on 61 crystals, our DFT code and VASP agreed within 0.05 eV on a centre and 1 point on a share nine times in ten, but another choice of orbitals often changes a share by 10 to 60% of itself, and typically moves a centre by 0.1 eV, or by 0.3 for an early metal's d and 0.7 for a metal's p."}, "notes": ["Our DFT code projects the states on free atoms' orbitals, made orthogonal by Löwdin's method, and our own script averages over energy, so counts and shares are approximate.", "A shell's centre is the mean energy of the middle 80% of its filled states, over all its element's atoms, and its marks are the means around their 10% and 90% points. Its count includes its share of the bonds, so a formally empty shell has one too.", "Energies are from the Fermi level, and states are counted down to −12 eV, or −17 for Ti 3d and Nb 4d. A shell may have gaps between its marks, so its centre is a mean and needn't be a level. Weight in a distant band can pull a mark far out, and the centre too.", "Densities of states are of both spins, and are converged to about 5%, except beside narrow peaks and in dips. Those at the Fermi level are averaged over about 0.1 eV, so beside a steep edge they take in its tail.", "The rest of the states lies in shells that aren't named, such as most elements' outer s, or in no orbital, as between the atoms. Most metals' empty p shells aren't projected on, so their neighbours' counts and shares take in part of that weight."], "structure": {"cell": {"a": 3.033, "c": 12.101}, "sites": [["Ti", "1a", 0, 0, 0], ["Nb", "1b", 0, 0, 0.5], ["Nb", "2g", 0, 0, 0.2455], ["Mn", "2h", 0.5, 0.5, 0.1243], ["Mn", "2h", 0.5, 0.5, 0.3748]], "relaxed_in": "r²SCAN", "starting_structure": "a calculated one from the Alexandria database"}, "values": {"filled_shells": {"Ti 3d": {"electrons_per_atom": 2.9, "centre_eV": -1.6, "lower_mark_eV": -3.3, "upper_mark_eV": -0.5}, "Nb 4d": {"electrons_per_atom": 4.3, "centre_eV": -2.53, "lower_mark_eV": -4.1, "upper_mark_eV": -0.9}, "Mn 3d": {"electrons_per_atom": 6.0, "centre_eV": -1.51, "lower_mark_eV": -3.2, "upper_mark_eV": -0.4}}, "states_at_the_fermi_level_per_eV_per_atom": 0.47, "mean_states_per_eV_per_atom_in_ranges_from_the_fermi_level": {"−1.5 to 0 eV": 1.61, "−0.3 to 0 eV": 0.91, "0 to 0.3 eV": 0.3, "0 to 1.5 eV": 0.69}, "shares_at_the_fermi_level_percent": {"Mn 3d": 66, "Nb 4d": 13, "Ti 3d": 5, "the rest": 17}, "states_at_the_fermi_level_per_eV_per_atom_of_its_element": {"Ti 3d": 0.18, "Nb 4d": 0.16, "Mn 3d": 0.63}}, "ground_state": {"method": "r²SCAN", "program": "our DFT code", "energy_above_hull_meV_per_atom": 40, "magnetic_order": "none"}, "notes_on_the_results": {"notes": ["Within 1.5 eV of the Fermi level the density of states, per eV and atom and averaged over about 0.1 eV, is highest (2.32) at −0.95 eV. It stays above half of that from −2.63 to −0.43 eV, which reaches beyond those 1.5 eV. Within 1.5 eV of the Fermi level it is lowest (0.21) at +0.35 eV."]}, "run_times": {"this_property": ["Our DFT code, r²SCAN single point with density of states (8 atoms, 432 k-points, 2,904-point k-mesh for the density of states): 14 s on 16 vCPUs (AMD EPYC)."]}}